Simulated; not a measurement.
{"formula": "Sr6P3O2", "space_group": "I4/mmm", "property": "Bader charges", "method": {"name": "r²SCAN+rVV10, with Bader's analysis of the density", "program": "our DFT code", "known_error": "In our tests on over 100 crystals, our DFT code's and VASP's mean charges of an element differed by 0.01 e in the median, and by about 0.3 e at most, in perchlorates, where our DFT code's match a calculation with all the electrons."}, "notes": ["A Bader charge is not an oxidation state: in a salt it's usually smaller, and in an alloy it also counts how the atoms share the space.", "Our own script averages the atoms' charges, and gives any maximum of the density on a bond between two like atoms of a non-metal or metalloid to those atoms.", "Electrons between the atoms, as in an electride, count as an atom's unless the density has a maximum there."], "structure": {"cell": {"a": 4.835, "c": 24.2}, "sites": [["Sr", "4e", 0, 0, 0.3006], ["Sr", "8g", 0, 0.5, 0.0826], ["P", "2a", 0, 0, 0], ["P", "4e", 0, 0, 0.1728], ["O", "4e", 0, 0, 0.3988]], "relaxed_in": "r²SCAN+rVV10", "starting_structure": "a calculated one from the Alexandria database"}, "values": {"mean_charges_e": {"Sr": 1.45, "P": -1.88, "O": -1.51}, "mean_basin_volumes_Å3": {"Sr": 19.5, "P": 43.7, "O": 17.4}}, "ground_state": {"method": "r²SCAN+rVV10", "program": "our DFT code", "energy_above_hull_meV_per_atom": 92, "magnetic_order": "none"}, "run_times": {"this_property": ["Our DFT code, r²SCAN+rVV10 single point with Bader charges (11 atoms, 324 k-points): 45 s on 4 vCPUs (Intel Xeon)."]}}